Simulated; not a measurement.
{"formula": "Sr2In3Ga4Al", "space_group": "P-4m2", "property": "optical response and colour of a metal", "method": {"name": "r²SCAN", "program": "dft", "known_error": "In our tests on 21 metals, its reflectance near 633 nm missed the measured one by 4 percentage points in the median, but by 19 to 28 in copper, TiN and AuAl₂, and in an earlier test by 38 in VN."}, "notes": ["The spectrum is that of independent particles, without local fields or spin–orbit coupling. The free electrons' damping isn't calculated, but taken as 0.1 eV. The transitions between bands are smeared by 0.1 eV, and their lifetimes, which would smooth peaks and dips, are left out.", "A reflectance is a flat surface's at normal incidence, and the colour is that of its mirror reflection in daylight. They and ε are means over polarisations. The film is free-standing and has that mean ε, and the sunlight is AM1.5G. The sphere is far smaller than the wavelength, and a value for a range is a mean over photon energy.", "The lowest plasmon is taken as the first energy at which ε₁ rises through zero with an ε₂ under 2, or under 5 if that zero is sharp. The strongest peak of energy loss can lie far higher. Over 8 eV ε₁ often grazes zero, so the plasmon can be many eV wide, and another zero could have counted. Its energy hasn't been tested against measurement."], "structure": {"cell": {"a": 4.61, "c": 11.332}, "sites": [["Sr", "2g", 0, 0.5, 0.2487], ["In", "1a", 0, 0, 0], ["In", "2g", 0, 0.5, 0.6346], ["Ga", "1c", 0.5, 0.5, 0.5], ["Ga", "1d", 0, 0, 0.5], ["Ga", "2g", 0, 0.5, 0.8694], ["Al", "1b", 0.5, 0.5, 0]], "relaxed_in": "r²SCAN", "starting_structure": "a calculated one from the Alexandria database"}, "values": {"unscreened_plasma_energy_of_free_electrons_eV": 4.21, "least_unscreened_plasma_energy_over_polarisations_eV": 2.07, "polarisation_of_plasmon_and_onset": "across c", "lowest_plasmon_eV": 12.02, "interband_onset_eV": null, "reflectance_percent": {"450 nm": 63, "550 nm": 59, "633 nm": 60, "650 nm": 60}, "permittivity_at_633_nm": {"ε1": 0.17, "ε2": 29}, "interband_ε2": {"0.5 eV": 48, "0.75 eV": 25, "1 eV": 18, "1.25 eV": 19, "1.5 eV": 28, "2 eV": 29, "3 eV": 19, "5 eV": 4.2}, "colour_CIELAB": {"L*": 81, "a*": 3, "b*": -3, "C*": 4}, "sunlight_absorbed_by_an_opaque_piece_percent": 38, "daylight_through_a_10_nm_film_percent": 16, "width_of_hyperbolic_range_eV": 0.22, "absorption_of_a_small_sphere_in_water_um2_per_um3": {"400 to 700 nm": 11, "700 to 1350 nm": 4.5}, "mean_interband_ε2_from_800_to_2500_nm": 24}, "ground_state": {"method": "r²SCAN", "program": "dft", "energy_above_hull_meV_per_atom": 49, "magnetic_order": "none"}, "notes_on_the_results": {"notes": ["The free electrons' plasma energy is 4.21 eV (4.9 across c and 2.1 along c). The plasmon is given for light polarised across c, where the crystal conducts best. That polarisation's ε₁ first rises through zero at 1.45 eV, but with an ε₂ of 21 that is too damped to count as a plasmon. The lowest zero that is sharp, or has little loss, is the plasmon at 12.02 eV.", "Up to 8 eV, the mean ε₂ of the transitions between bands has a local peak of 31 at 1.7 eV. For light polarised across c, the ε₂ of the transitions between bands is already over 1 at 0.3 eV, the lowest energy that is looked at, so no onset is given. A clear window, in which it stays under 1 just above the plasmon, is looked for only where the plasmon lies under 5 eV.", "At 633 nm, by axis, ε is −2.3 + 25i across c and 5.2 + 37i along c.", "The absorption of a small sphere of it in water has no strong, clear peak between 0.5 and 5 eV, but rises to 100 μm² per μm³ by 5 eV. The sphere's plasmon needs ε₁ near −3.5 and a small ε₂.", "From 0.78 eV to 1.00 eV the crystal is hyperbolic: ε₁ is negative for one polarisation and positive for another, and in both larger in size than ε₂. The loss matters least at 0.85 eV, where ε is −39 + 29i across c and 18 + 13i along c. Its lower end is set by the positive ε₁, and just beyond it ε is 14 + 15i along c. Its upper end is set by the negative ε₁, and just beyond it ε is −23 + 23i across c."]}, "run_times": {"this_property": ["r²SCAN single point with independent-particle optics (10 atoms, 256 k-points, 128-point k-mesh for the optics, 136 bands, k·p interpolation between the k-points): 57 s on 4 vCPUs (AMD EPYC)."]}}